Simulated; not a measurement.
{"formula": "MgO", "space_group": "Fm-3m", "property": "sound speeds, the Debye temperature, and rough estimates of the thermal conductivity", "method": {"name": "Christoffel's equation for sound, starting from the crystal as relaxed in optB88-vdW", "program": "VASP 6.6.1", "run_in": "optB88-vdW", "by_quantity": ["Debye temperature, longitudinal speed of sound, transverse speed of sound: optB88-vdW, from the elastic constants"], "in_general": "The elastic constants, from strained cells in the ground state's own method, give the speeds and the Debye temperature. Cahill's model gives the conductivity of a glass, and Slack's formula a rough one for the crystal, with no scattering calculated and the anharmonicity guessed from Poisson's ratio. In our test on 51 measured crystals, with r²SCAN's elastic constants, Slack's was typically off by a factor of 2.6, either way. The ground state's own program gives the stresses. Our own scripts fit the elastic constants to them, and apply the published formulas."}, "values": {"longitudinal_sound_speed_of_a_polycrystal_in_km/s": 9.58, "shear_sound_speed_of_a_polycrystal_in_km/s": 5.97, "Debye_mean_of_the_sound_speeds_in_km/s": 6.56, "highest_sound_speed_in_any_direction_in_km/s": 10.0, "lowest_sound_speed_in_any_direction_in_km/s": 5.3, "acoustic_impedance_of_a_polycrystal_in_MRayl": 33.9, "Debye_temperature_from_the_elastic_constants_in_K": 923, "least_lattice_thermal_conductivity_at_300_K_by_Cahill's_model_in_W/(m_K)": 1.71, "lattice_thermal_conductivity_at_300_K_by_Slack's_formula_in_W/(m_K)": 156.6}, "structure": {"cell": {"a": 4.23}, "sites": [["Mg", "4a", 0, 0, 0], ["O", "4b", 0.5, 0.5, 0.5]], "relaxed_in": "optB88-vdW", "starting_structure": "a measured one from the Crystallography Open Database"}, "notes_on_the_results": {"notes": ["Sound, from the elastic constants by VASP's optB88-vdW: in a polycrystal 9.58 km/s lengthwise and 5.97 in shear, from a bulk modulus of 157 GPa, a shear modulus of 126 GPa and a density of 3.54 g/cm³. Its acoustic impedance is 33.9 MRayl.", "The three waves' speeds in km/s are 9.04, 6.47 and 6.47 along a. Over all directions they range from 5.30 to 10.00.", "Debye temperature: 923 K, from a mean speed of 6.56 km/s, which is over the single crystal's directions and weights the slowest waves most.", "Cahill's model gives 1.71 W/(m K) at 300 K for the conductivity that its lattice would have as a glass, which is roughly the least that it could have.", "Slack's formula gives 160 W/(m K) at 300 K, for 2 atoms in the primitive cell and a Grüneisen parameter of 1.22, which is only guessed from Poisson's ratio, 0.18. No scattering of phonons was calculated."]}, "run_times": {"this_calculation": ["The learned potential PET-OMat, finite-difference Hessian to precondition DFT's relaxation, 2 runs (2 atoms): 1 s each on 4 vCPUs (AMD EPYC).", "VASP, optB88-vdW relaxation in a fixed cell for the elastic constants, 2 runs (2 atoms, 10×10×10 k-mesh, 1 step): 12 to 20 s each on 16 vCPUs (AMD EPYC).", "Together these used 8.7 vCPU-minutes."]}}